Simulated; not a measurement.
{"formula": "Sc3Au2Ga3", "space_group": "Cmcm", "property": "relaxed structure and formation energy", "method": {"name": "r²SCAN", "program": "our DFT code", "known_error": "On alloys and other crystals with few anions or none in our tests, it missed measured formation enthalpies by 0.05 eV per atom and volumes by 1.5% on average. Its competing phases and elements may have used any of our builds. Put on one zero, their energies agreed within 0.13 meV per atom in nine of ten, but about one magnetic run in fifty ended in another state."}, "notes": ["The values with spin–orbit coupling rest on a further run, with no atom moved. All the others leave it out. In our tests on six compounds, our DFT code and VASP differed by 0.01 eV per atom on average in the coupling's effect on the formation energy.", "The hull is built from a list of measured and predicted phases of these elements, in the same method. Most of those were relaxed by a learned potential and then loosely by DFT, which in a few left the potential's cell as it was.", "In our tests the cohesive energies of 22 transition metals missed by 0.4 eV per atom on average, and a compound carries its elements' errors in proportion.", "The states at the Fermi level are averaged over about 0.1 eV.", "A label such as Sc1 counts that element's sites, in the structure's order.", "The formation energy is relative to hcp Sc (ferromagnetic in r²SCAN, unlike the real metal; the moments lower that metal by about 40 meV per Sc atom), fcc Au and α-Ga.", "Our list of phases has no other structure of this formula, so none was compared."], "values": {"formation_energy_eV_per_atom": -0.76, "energy_above_hull_meV_per_atom": 15, "cohesive_energy_eV_per_atom": 4.19, "band_gap_eV": 0.0, "states_at_fermi_level_per_eV_per_atom": 0.47, "unenhanced_sommerfeld_coefficient_mJ_per_K2_per_mol_of_atoms": 1.1, "density_g_per_cm3": 8.15, "volume_Å3_per_atom": 18.8, "magnetic_order": "none", "formation_energy_with_spin_orbit_eV_per_atom": -0.784, "band_gap_with_spin_orbit_eV": 0.0, "states_at_fermi_level_with_spin_orbit_per_eV_per_atom": 0.47, "dimensions_of_bonding": 3, "is_polar": false, "nearest_neighbours_Å": {"Ga–Ga": 2.5, "Au–Ga": 2.53, "Sc–Ga": 2.87}, "neighbours": {"Sc1": "5 Ga (1 at 2.87, 2 at 3.00 and 2 at 3.07 Å), 4 Au at 2.96 Å and 2 Sc at 3.31 Å", "Sc2": "7 Ga at 2.91 to 3.27 Å, 4 Au (1 at 2.94, 2 at 3.02 and 1 at 3.29 Å) and 2 Sc at 3.31 and 3.53 Å", "Au": "4 Ga (2 at 2.53, 1 at 2.60 and 1 at 2.73 Å) and 6 Sc at 2.94 to 3.29 Å", "Ga1": "2 Au at 2.60 Å (100° apart) and 7 Sc (1 at 2.87, 4 at 2.91 and 2 at 3.07 Å)", "Ga2": "1 Ga at 2.50 Å, 3 Au (2 at 2.53 and 1 at 2.73 Å) and 6 Sc at 2.98 to 3.27 Å"}, "shortest_distances_of_other_pairs_Å": {"Au–Au": 3.77}, "lowest_mixture_of_other_formulas": [{"formula": "ScAuGa", "space_group": "Imm2", "share_of_atoms": 0.75, "formation_energy_eV_per_atom": -0.805, "structure_is_by_analogy": true}, {"formula": "ScGa", "space_group": "Cmcm", "share_of_atoms": 0.25, "formation_energy_eV_per_atom": -0.683, "structure_is_from": "the Materials Project"}], "energy_above_that_mixture_meV_per_atom": 15}, "structure": {"cell": {"a": 4.249, "b": 10.166, "c": 13.924}, "sites": [["Sc", "4c", 0, 0.1529, 0.25], ["Sc", "8f", 0, 0.4171, 0.1116], ["Au", "8f", 0, 0.2939, 0.6071], ["Ga", "4c", 0, 0.8702, 0.25], ["Ga", "8f", 0, 0.1119, 0.0368]], "relaxed_in": "r²SCAN", "before_relaxation": {"source": "a guess, made by putting other elements into a known structure and scaling its cell", "space_group": "Cmcm", "cell": {"a": 4.244, "b": 10.175, "c": 13.979}, "sites": [["Sc", "4c", 0, 0.1454, 0.25], ["Sc", "8f", 0, 0.4144, 0.1096], ["Au", "8f", 0, 0.2923, 0.6024], ["Ga", "4c", 0, 0.8556, 0.25], ["Ga", "8f", 0, 0.1171, 0.04]]}}, "notes_on_the_results": {"notes": ["DFT reaches this structure both by itself and after a learned potential has taken the relaxation's first steps. No distortion of lower symmetry was looked for, except any that an order of spins or orbitals brings, so the crystal may be unstable against one.", "No lower state came from starting with parallel or opposed spins."]}, "run_times": {"relaxation_and_ground_state": ["The learned potential PET-MAD, first guess at the structure, which DFT may not use (16 atoms): 10 s on 4 vCPUs (Intel Xeon).", "Our DFT code, r²SCAN single point, 3 runs (16 atoms): from 21 s (120 k-points, light settings) to 51 s (40 k-points, spin-polarised) on 4 vCPUs (Intel Xeon), summing to 1.9 min.", "Our DFT code, r²SCAN single point, 10 runs: from 13 s to 39 s (both of those: 16 atoms, 120 k-points, spin-polarised, light settings) on 16 vCPUs (Intel Xeon), summing to 3.6 min.", "Our DFT code, r²SCAN relaxation, 2 runs (16 atoms): 8 s (54 k-points, 5 steps) and 25 s (180 k-points, 6 steps) on 16 vCPUs (Intel Xeon).", "Our DFT code, r²SCAN single point with band energies (16 atoms, 160 k-points, bands at 147 k-points): 20 s on 16 vCPUs (Intel Xeon).", "Our DFT code, r²SCAN single point with density of states (16 atoms, 96 k-points, 768-point k-mesh for the density of states): 17 s on 16 vCPUs (Intel Xeon).", "Our DFT code, r²SCAN+SOC single point with density of states (16 atoms, 96 k-points, 768-point k-mesh for the density of states): 97 s on 16 vCPUs (Intel Xeon).", "Together these used 1.8 vCPU-hours."]}}